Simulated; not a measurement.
{"formula": "Li4HgSb2", "space_group": "R-3m", "property": "band gap", "method": {"name": "HSE06, without phonons or spin–orbit coupling, but for the values that name the coupling", "program": "dft", "known_error": "In our tests on 27 semiconductors to which it gave under 1 eV, HSE06 missed the measured gap by 0.2 eV on average."}, "notes": ["HSE06's band edges were sought on its k-mesh, at points where the ground state's bands lie at or near their edges, and where its own levels pointed to a narrower gap. So a place that symmetry doesn't fix is usually taken from those bands, and is only rough.", "The change that spin–orbit coupling makes to the gap is from HSE06 made self-consistent with it.", "In our tests on 16 gaps under 4 eV, HSE06 with the coupling was 0.2 eV narrower than measured on average, and it can be 1 eV narrower in an ionic crystal.", "Coordinates of k are in the reciprocal axes of the conventional cell."], "values": {"band_gap_eV": 0.98, "gap_type": "indirect", "valence_top_at": "zone-boundary point k = (0, 0, 1.5)", "conduction_bottom_at": "near k = (0.48, 0, 0.99)", "least_direct_gap_eV": 1.56, "least_direct_gap_at": "Γ", "band_gap_with_spin_orbit_eV": 0.75, "least_direct_gap_with_spin_orbit_eV": 1.38}, "structure": {"cell": {"a": 4.818, "c": 26.702}, "sites": [["Li", "6c", 0, 0, 0.2088], ["Li", "6c", 0, 0, 0.4184], ["Hg", "3a", 0, 0, 0], ["Sb", "6c", 0, 0, 0.0998]], "relaxed_in": "r²SCAN+rVV10", "starting_structure": "a calculated one from the Alexandria database"}, "ground_state": {"method": "r²SCAN+rVV10", "program": "dft", "energy_above_hull_meV_per_atom": 68, "band_gap_eV": 0.67, "band_gap_with_spin_orbit_eV": 0.45, "magnetic_order": "none"}, "run_times": {"this_property": ["HSE06 single point with band energies, 2 runs (7 atoms): 10 s (25 k-points, bands at 2 k-points) and 39 s (100 k-points, bands at 3 k-points) on 16 vCPUs (Intel Xeon).", "HSE06+SOC single point with band energies (7 atoms, 25 k-points, bands at 2 k-points): 23 s on 16 vCPUs (AMD EPYC).", "Together these used 19 vCPU-minutes."]}}